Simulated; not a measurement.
{"formula": "Ca4Al6O12(SO4)", "space_group": "I-4", "property": "effective masses", "method": {"name": "r²SCAN without spin–orbit coupling or phonons, as the bare bands' conductivity masses, averaged over each edge's carriers at 300 K", "program": "The DFT code and BoltzTraP2 26.3.1", "known_error": "We have no test on bands as narrow as its holes', whose masses depend strongly on the functional, and whose real carriers often hop as small polarons, while in our tests the electrons' masses of 12 semiconductors were 8% off HSE06's."}, "notes": ["A carrier's mass is the harmonic mean over directions.", "The distance to the next band is the least at one k-point, among the states within 0.1 eV of the edge.", "The remaining notes are on the crystal's structure and ground state.", "The gap in r²SCAN is typically 20 to 30% too narrow, by our tests."], "structure": {"cell": {"a": 9.232, "c": 9.31}, "sites": [["Ca", "8g", 0.2032, 0.2689, 0.0317], ["Al", "2a", 0, 0, 0], ["Al", "2b", 0, 0, 0.5], ["Al", "8g", 0.0131, 0.2489, 0.7458], ["S", "2c", 0, 0.5, 0.25], ["O", "8g", 0.0156, 0.3697, 0.1585], ["O", "8g", 0.0283, 0.841, 0.9057], ["O", "8g", 0.0701, 0.1474, 0.5978], ["O", "8g", 0.1477, 0.663, 0.7008]], "relaxed_in": "r²SCAN", "starting_structure": "a calculated one from the Alexandria database"}, "values": {"electron_mass_mₑ": 0.52, "electron_density_of_states_mass_mₑ": 0.51, "effective_density_of_conduction_states_at_300_K_per_cm3": 9.3e+18, "conduction_bottom_at": "Γ", "distance_to_the_next_conduction_band_eV": 2.14, "hole_mass_mₑ": 14, "hole_masses_by_direction_mₑ": {"in the ab plane": 13, "along c": 15}, "hole_density_of_states_mass_mₑ": 15, "effective_density_of_valence_states_at_300_K_per_cm3": 1.4e+21, "valence_top_at": "Γ", "distance_to_the_next_valence_band_eV": 0.0}, "ground_state": {"method": "r²SCAN", "program": "dft", "energy_above_hull_meV_per_atom": 18, "magnetic_order": "none"}, "notes_on_the_results": {"notes": ["The remaining notes are on the crystal's structure and ground state.", "Another structure of this formula, one from the Materials Project in space group Aem2, lies 8 meV per atom below the crystal."]}, "run_times": {"this_property": ["r²SCAN single point with band energies, 5 runs (27 atoms, 3×3×3 k-mesh): from 11 s (bands at 21 k-points) to 58 s (bands at 320 k-points) on 16 vCPUs (AMD EPYC), summing to 3.2 min.", "r²SCAN single point with band energies, 2 runs (27 atoms, 3×3×3 k-mesh): 16 s (bands at 3 k-points) and 17 s (bands at 1 k-point) on 4 vCPUs (AMD EPYC).", "BoltzTraP2, band interpolation and Boltzmann transport (27 atoms, 11 bands, 256 irreducible k-points): 10 s on 4 vCPUs (AMD EPYC).", "Together these used 54 vCPU-minutes."]}}